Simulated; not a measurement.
{"formula": "TiRhIr2", "space_group": "P4/mmm", "property": "electric field gradients and quadrupole couplings", "method": {"name": "r²SCAN", "program": "dft", "known_error": "These runs use's own PAW data, which differ from the ground state's."}, "notes": ["The gradients are for atoms at rest. Vzz is the tensor's principal value of largest size. A coupling is the size of eQVzz/h, for the isotope's tabulated quadrupole moment Q (Stone, IAEA, INDC(NDS)-0833, 2021).", "Spin–orbit coupling is left out, which can move the gradients at and beside Ir. In our tests it moved some heavy elements' by next to nothing, and Bi's in Bi₂Se₃ by over half."], "caution": "Some of these results are doubtful; see the notes after them.", "values": {"sites": {"Ti": {"Vzz_1e21_V_per_m2": -0.72, "asymmetry": 0.0, "isotope": "49Ti", "quadrupole_coupling_size_MHz": 4.29, "highest_NQR_line_MHz": 0.918}, "Rh": {"Vzz_1e21_V_per_m2": -2.19, "asymmetry": 0.0}, "Ir": {"Vzz_1e21_V_per_m2": -5.33, "asymmetry": 0.63, "Vzz_axis": "at right angles to c", "isotope": "191Ir", "quadrupole_coupling_size_MHz": 105, "highest_NQR_line_MHz": 56.0}}}, "structure": {"cell": {"a": 3.84, "c": 3.842}, "sites": [["Ti", "1a", 0, 0, 0], ["Rh", "1c", 0.5, 0.5, 0], ["Ir", "2e", 0, 0.5, 0.5]], "relaxed_in": "r²SCAN", "starting_structure": "a calculated one from the Open Quantum Materials Database"}, "ground_state": {"method": "r²SCAN", "program": "dft", "energy_above_hull_meV_per_atom": 0, "magnetic_order": "none"}, "notes_on_the_results": {"notes": ["By Löwdin's projections in the DFT code, Ir's d orbitals hold 7.92 electrons, and dxy + dx²−y² − (dxz + dyz)/2 − dz² is +0.07, with z along the axis of Vzz. These counts move charge from anions to cations, so they compare only between sites with like neighbours, and to about 0.03 electron. A positive imbalance makes Vzz more positive, but uneven p orbitals, which aren't counted, often outweigh it.", "The gradient at Ir is less sure than the known error says.", "At Ti and Rh, a coarser mesh of k-points may change the gradient by up to a quarter, or by 0.04 × 10²¹ V/m² where it is small."]}, "run_times": {"this_property": ["r²SCAN single point with electric field gradients (4 atoms, 17,640 k-points): 48 s on 4 vCPUs (Intel Xeon).", "r²SCAN single point with electric field gradients on a coarser k-mesh as a check (4 atoms, 6,750 k-points): 38 s on 4 vCPUs (Intel Xeon).", "r²SCAN single point (4 atoms, 3,456 k-points): 23 s on 4 vCPUs (AMD EPYC).", "Together these used 7.3 vCPU-minutes."]}}